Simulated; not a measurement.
{"material": "amorphous SiO₂/largely crystalline HfO₂ with an oxide layer of 50% Al and 50% Sc", "family": "dipole layers between amorphous silica and largely crystalline hafnia", "design": {"dopant": "Sc", "codopant": "Al", "share": 50}, "added_cations_1e14_per_cm2": {"Al": 3.63, "Sc": 3.63}, "method": "Learned potentials made this structure. NEP89 quenched the two films, and PET-MAD relaxed them, and then, with every mass set to 25 u, melted the middle of the stack at 5000 K, held it at 3200 K for 4.5 ps, cooled it to 1400 K in 9 ps and then to 100 K, and relaxed it. r²SCAN at 500 eV (PAW, Γ point, dipole correction) then relaxed it for up to 12 steps, towards 0.12 eV/Å. Atoms tagged 0 stayed where the potentials put them, and those tagged 2 moved as one body. The undoped stacks' and crystalline oxides' values were calculated beforehand in the DFT code, with the same PAW files. A threshold shift is the vacuum step of a blank, which is the same stack with a layer of HfO₂, less this stack's.", "check_against_measurements": "This method missed its check: for six elements, differences between mean shifts were 0.32 V off, where 0.25 was allowed and predicting no change gives 0.44. That supports a large change's direction, and not its size. The other quantities are unchecked. Measured with Al alone, in other stacks: +40 mV for each 10¹⁴/cm² (Suarez-Segovia et al., IEEE Electron Device Letters), and +0.12 V for 0.56 nm of its oxide (Zheng et al., IEEE Transactions on Electron Devices, 2022). Measured with Sc alone, in other stacks: −0.05 V for a whole film of its oxide, with fixed charge taken out (Adachi et al., ECS Transactions 11(4), 157, 2007).", "limits": "There is no silicon channel, gate metal or fixed charge, and the layer was put at the interface by hand. The potentials have no explicit long-range electrostatics. PET-MAD's energies favour large dipoles more than r²SCAN's do, so it probably exaggerates differences between layers. The slab's free faces can set its gap. The melt's height is fixed by an assumed volume for each oxide, which the added thickness mostly repeats.", "note": "This is one small glass. Its step scatters from glass to glass by 0.6 to 1.2 V, depending on the layer, so only the mean of many is a prediction. A state's shares are as the DFT code divides it among the atoms, and another division would give other shares.", "zero_of_the_shifts": "The blank only adds HfO₂ to HfO₂, which should shift nothing, yet its vacuum step lies 0.26 ± 0.05 V from that of the stack with no layer, for an unknown cause. So the zero of these shifts is unsure by about that much, and those from the blank were mostly more negative than the measured ones. This layer's mean shift is negative from the blank and positive from the stack with no layer, so the calculation doesn't show which way it moves a threshold.", "threshold_shift_of_all_cells_V": {"mean": -0.108, "standard_error": 0.071, "cells": 127, "mean_from_the_stack_with_no_layer": 0.156}, "r2SCAN": {"vacuum_step_hafnia_less_silica_eV": -1.477, "slab_gap_eV": 4.323, "highest_filled_state_shares": {"O": 0.95, "Si": 0.0, "Hf": 0.04, "Al": 0.0, "Sc": 0.01}, "lowest_empty_state_shares": {"O": 0.4, "Si": 0.0, "Hf": 0.59, "Al": 0.0, "Sc": 0.01}, "threshold_shift_V": -0.112, "largest_force_left_eV_per_angstrom": 0.054, "dopants": {"Al": {"effective_coordination_number": 3.93, "oxygen_bond_angstrom": 1.764, "share_of_its_oxygens_on_Si": 0.27, "share_of_its_oxygens_on_Hf": 0.6}, "Sc": {"effective_coordination_number": 4.91, "oxygen_bond_angstrom": 2.076, "share_of_its_oxygens_on_Si": 0.24, "share_of_its_oxygens_on_Hf": 0.71}}, "Si_O_Si_bridges": 44, "oxygens_on_one_Si": 8, "O_O_bonds": 0}, "structure_from_the_learned_potentials": {"cell_angstrom": [10.5, 10.5, 28.0], "elements": "O Si O O Si O O O O O O O Si Si O O Si Si O O Si O O O O O O Si Si O Si Si O Si Si Si O Si O O O Si Si O O O O O Si Si O O Si Si O O O O O O Si O O O O Si O O O O Si O O O O Hf O O Hf O O O O O O O Hf O O O O O O Hf O O O O Hf O O O Hf Hf O O Hf Hf O O O O O O O O Hf O Hf O Hf Hf O Hf O Hf O Hf O Hf Hf O Hf O O Hf O Hf Hf O O Hf O Hf O O Al Al O O Sc O Sc O O O O Sc O Al O O Sc Al", "tags": "11101010001001110000010010011111101100010101111100010010000101001011001012222211221111222121212211221211112221111112122212222121211121212221121111111111111111111111", "positions_angstrom": [[2.085, 4.508, 10.1], [1.517, 7.537, 11.312], [10.454, 0.59, 10.417], [10.174, 3.996, 5.037], [4.732, 1.971, 10.966], [6.128, 1.006, 5.515], [5.766, 1.104, 10.071], [4.032, 7.667, 8.138], [0.287, 7.834, 7.353], [8.171, 8.088, 7.703], [8.647, 2.152, 11.897], [9.475, 1.37, 5.428], [5.433, 10.312, 6.409], [3.478, 4.134, 9.395], [9.789, 8.579, 9.682], [8.553, 10.165, 11.447], [9.619, 8.668, 8.103], [2.504, 10.096, 6.671], [2.319, 4.42, 5.416], [2.261, 8.677, 5.869], [0.765, 8.012, 5.808], [7.161, 7.072, 9.838], [1.303, 0.606, 6.298], [10.314, 9.224, 5.198], [8.209, 7.552, 12.413], [5.412, 8.695, 6.092], [7.575, 3.194, 5.339], [3.685, 4.522, 14.313], [4.247, 8.486, 11.948], [4.614, 5.05, 10.163], [7.028, 6.984, 11.474], [8.928, 1.209, 10.655], [10.125, 4.203, 9.682], [4.936, 7.294, 6.834], [5.33, 4.696, 11.613], [0.671, 4.639, 10.868], [6.409, 2.52, 7.641], [6.594, 1.3, 8.702], [6.242, 6.45, 7.281], [3.747, 2.594, 9.82], [8.523, 5.543, 8.261], [10.015, 9.575, 10.908], [10.264, 0.127, 6.082], [8.132, 1.364, 9.265], [0.322, 3.849, 12.225], [2.863, 7.603, 12.199], [5.702, 3.133, 11.574], [6.77, 5.402, 11.816], [9.132, 2.937, 5.746], [0.816, 5.0, 5.669], [6.099, 10.469, 7.892], [1.935, 7.812, 9.774], [6.217, 2.586, 6.016], [9.75, 4.507, 8.135], [0.618, 6.214, 11.322], [9.269, 3.171, 7.35], [0.504, 5.069, 7.267], [4.152, 6.164, 5.958], [0.719, 6.55, 5.105], [5.56, 7.583, 11.795], [3.755, 4.588, 6.188], [4.313, 4.906, 12.858], [2.544, 9.824, 8.263], [3.454, 4.271, 7.752], [0.478, 8.739, 11.926], [7.463, 6.754, 8.274], [4.036, 1.276, 12.202], [0.241, 3.824, 15.595], [3.888, 0.28, 6.268], [4.923, 3.544, 5.69], [3.192, 8.63, 9.156], [9.679, 10.195, 7.545], [3.842, 0.731, 19.265], [2.636, 2.444, 20.943], [10.41, 2.436, 21.138], [4.04, 7.686, 21.433], [2.668, 0.687, 22.894], [7.92, 0.688, 22.894], [10.232, 4.148, 17.511], [4.142, 0.836, 15.336], [10.404, 5.933, 21.142], [7.914, 4.187, 22.908], [1.343, 0.697, 18.6], [3.851, 5.989, 17.405], [3.447, 2.613, 17.153], [2.78, 5.752, 14.811], [9.287, 4.183, 21.433], [2.664, 4.185, 22.903], [0.229, 0.681, 22.953], [6.45, 7.624, 19.164], [2.627, 5.93, 20.946], [0.622, 7.919, 15.506], [7.877, 5.93, 20.948], [7.606, 5.922, 18.901], [7.887, 2.446, 20.947], [10.41, 9.431, 21.134], [3.761, 9.327, 17.387], [3.707, 7.638, 19.333], [1.378, 2.435, 22.525], [7.917, 7.684, 22.898], [1.232, 7.918, 18.536], [5.475, 7.69, 22.963], [5.074, 7.734, 17.74], [9.856, 0.787, 15.98], [1.216, 1.148, 15.778], [9.015, 4.207, 19.285], [4.04, 4.187, 21.433], [6.629, 2.439, 22.53], [5.156, 9.435, 21.141], [4.015, 9.163, 10.446], [9.187, 2.346, 17.341], [8.919, 5.761, 17.25], [8.989, 7.664, 19.132], [3.777, 4.189, 19.244], [8.788, 2.127, 14.66], [0.225, 7.684, 22.958], [4.962, 4.187, 17.479], [5.48, 0.687, 22.955], [9.292, 7.682, 21.43], [5.473, 4.187, 22.962], [7.777, 9.55, 18.774], [4.046, 0.689, 21.429], [2.665, 7.684, 22.9], [6.624, 5.936, 22.533], [5.161, 2.44, 21.14], [7.715, 2.338, 18.798], [5.153, 5.938, 21.147], [2.422, 9.539, 18.857], [2.634, 9.434, 20.945], [2.375, 5.976, 18.737], [10.087, 7.729, 17.22], [6.341, 1.224, 13.915], [1.376, 9.431, 22.525], [8.908, 0.691, 19.397], [7.886, 9.434, 20.946], [2.452, 2.307, 18.899], [0.222, 4.182, 22.959], [9.297, 0.683, 21.428], [6.627, 9.436, 22.527], [6.486, 4.188, 18.861], [8.435, 7.559, 15.562], [1.373, 5.931, 22.529], [6.51, 0.721, 18.81], [9.757, 4.013, 13.926], [0.976, 5.896, 17.092], [7.875, 4.624, 14.782], [2.777, 1.926, 15.56], [7.744, 6.009, 15.854], [9.334, 9.654, 17.268], [9.352, 10.057, 14.396], [8.153, 0.734, 13.287], [6.366, 6.073, 17.007], [9.504, 7.95, 13.946], [4.516, 9.403, 13.212], [6.308, 2.512, 16.943], [6.327, 9.306, 17.22], [1.276, 4.016, 18.768], [6.691, 2.907, 15.026], [2.835, 3.158, 14.351], [1.201, 6.22, 15.271], [5.002, 4.206, 15.327], [10.336, 5.948, 14.12], [5.074, 0.464, 17.326], [4.685, 0.552, 13.665]]}, "structure_after_r2SCAN": {"cell_angstrom": [10.5, 10.5, 28.0], "elements": "O Si O O Si O O O O O O O Si Si O O Si Si O O Si O O O O O O Si Si O Si Si O Si Si Si O Si O O O Si Si O O O O O Si Si O O Si Si O O O O O O Si O O O O Si O O O O Si O O O O Hf O O Hf O O O O O O O Hf O O O O O O Hf O O O O Hf O O O Hf Hf O O Hf Hf O O O O O O O O Hf O Hf O Hf Hf O Hf O Hf O Hf O Hf Hf O Hf O O Hf O Hf Hf O O Hf O Hf O O Al Al O O Sc O Sc O O O O Sc O Al O O Sc Al", "tags": "11101010001001110000010010011111101100010101111100010010000101001011001012222211221111222121212211221211112221111112122212222121211121212221121111111111111111111111", "positions_angstrom": [[2.101, 4.563, 10.102], [1.402, 7.523, 11.24], [10.461, 0.64, 10.428], [10.174, 3.996, 5.037], [4.59, 1.881, 10.924], [6.128, 1.006, 5.515], [5.766, 1.159, 10.073], [4.032, 7.667, 8.138], [0.287, 7.834, 7.353], [8.171, 8.088, 7.703], [8.607, 2.201, 11.88], [9.475, 1.37, 5.428], [5.433, 10.312, 6.409], [3.445, 4.087, 9.359], [9.778, 8.598, 9.677], [8.5, 10.213, 11.324], [9.619, 8.668, 8.103], [2.504, 10.096, 6.671], [2.319, 4.42, 5.416], [2.261, 8.677, 5.869], [0.765, 8.012, 5.808], [7.052, 7.055, 9.79], [1.303, 0.606, 6.298], [10.314, 9.224, 5.198], [8.024, 7.544, 12.253], [5.412, 8.695, 6.092], [7.575, 3.194, 5.339], [3.39, 4.443, 14.0], [4.147, 8.32, 11.904], [4.672, 4.921, 10.041], [6.885, 6.859, 11.384], [8.938, 1.274, 10.625], [10.131, 4.144, 9.656], [4.936, 7.294, 6.834], [5.234, 4.628, 11.548], [0.66, 4.627, 10.827], [6.409, 2.52, 7.641], [6.594, 1.3, 8.702], [6.242, 6.45, 7.281], [3.638, 2.534, 9.776], [8.523, 5.543, 8.261], [9.988, 9.624, 10.873], [10.264, 0.127, 6.082], [8.134, 1.407, 9.246], [0.311, 3.794, 12.143], [2.724, 7.531, 12.151], [5.434, 3.034, 11.738], [6.727, 5.252, 11.708], [9.132, 2.937, 5.746], [0.816, 5.0, 5.669], [6.099, 10.469, 7.892], [1.87, 7.809, 9.723], [6.217, 2.586, 6.016], [9.75, 4.507, 8.135], [0.496, 6.206, 11.24], [9.269, 3.171, 7.35], [0.504, 5.069, 7.267], [4.152, 6.164, 5.958], [0.719, 6.55, 5.105], [5.374, 7.31, 11.724], [3.755, 4.588, 6.188], [4.111, 5.0, 12.65], [2.544, 9.824, 8.263], [3.454, 4.271, 7.752], [0.398, 8.736, 11.891], [7.463, 6.754, 8.274], [3.838, 1.004, 11.998], [-0.081, 3.613, 15.305], [3.888, 0.28, 6.268], [4.923, 3.544, 5.69], [3.158, 8.602, 9.134], [9.679, 10.195, 7.545], [3.373, 0.612, 18.874], [2.156, 2.324, 20.55], [9.931, 2.315, 20.744], [3.56, 7.565, 21.04], [2.189, 0.566, 22.501], [7.44, 0.567, 22.501], [9.811, 4.026, 17.176], [3.804, 0.74, 15.065], [9.924, 5.812, 20.749], [7.434, 4.066, 22.516], [0.902, 0.569, 18.089], [3.449, 5.865, 17.046], [3.012, 2.556, 16.766], [2.405, 5.598, 14.506], [8.807, 4.062, 21.04], [2.184, 4.064, 22.51], [-0.25, 0.56, 22.56], [6.005, 7.509, 18.79], [2.148, 5.809, 20.553], [0.323, 7.793, 15.235], [7.398, 5.81, 20.554], [7.166, 5.807, 18.512], [7.407, 2.326, 20.554], [9.931, 9.31, 20.741], [3.343, 9.197, 17.007], [3.277, 7.525, 18.942], [0.898, 2.314, 22.132], [7.437, 7.563, 22.505], [0.811, 7.785, 18.206], [4.996, 7.57, 22.57], [4.668, 7.614, 17.346], [9.593, 0.682, 15.767], [0.916, 1.018, 15.334], [8.555, 4.089, 18.913], [3.56, 4.066, 21.04], [6.149, 2.318, 22.137], [4.677, 9.314, 20.748], [3.989, 9.071, 10.44], [8.809, 2.223, 17.043], [8.521, 5.627, 16.9], [8.55, 7.531, 18.764], [3.323, 4.063, 18.873], [8.449, 1.987, 14.487], [-0.254, 7.563, 22.565], [4.542, 4.07, 17.136], [5.0, 0.566, 22.562], [8.812, 7.561, 21.037], [4.993, 4.066, 22.569], [7.347, 9.434, 18.392], [3.566, 0.568, 21.036], [2.185, 7.563, 22.507], [6.144, 5.815, 22.14], [4.682, 2.319, 20.747], [7.272, 2.225, 18.422], [4.674, 5.818, 20.754], [1.989, 9.411, 18.452], [2.155, 9.313, 20.552], [1.968, 5.853, 18.375], [9.666, 7.594, 16.901], [6.078, 1.066, 13.731], [0.897, 9.31, 22.132], [8.461, 0.573, 19.01], [7.407, 9.313, 20.553], [2.001, 2.184, 18.493], [-0.257, 4.062, 22.566], [8.817, 0.562, 21.035], [6.147, 9.315, 22.134], [6.032, 4.1, 18.524], [8.11, 7.465, 15.285], [0.893, 5.81, 22.136], [6.069, 0.592, 18.467], [9.452, 3.818, 13.631], [0.577, 5.748, 16.771], [7.547, 4.481, 14.482], [2.437, 1.851, 15.157], [7.389, 5.907, 15.488], [8.966, 9.52, 16.962], [9.088, 9.956, 14.198], [7.896, 0.615, 13.134], [5.99, 5.989, 16.621], [9.292, 7.883, 13.748], [4.489, 9.18, 13.19], [5.921, 2.403, 16.643], [5.922, 9.197, 16.839], [0.827, 3.871, 18.44], [6.364, 2.799, 14.737], [2.625, 3.034, 13.911], [0.841, 6.076, 14.984], [4.672, 4.112, 15.032], [9.946, 5.788, 13.904], [4.657, 0.331, 16.993], [4.468, 0.363, 13.488]]}, "run_times": ["melt and quench of 2 cells with the learned potential PET-MAD, 64 runs (164 atoms): 2,060 to 5,225 s each on 4 vCPUs (AMD EPYC, Intel Xeon).", "r²SCAN relaxation, 128 runs (164 atoms): 98 to 963 s each on 16 vCPUs (AMD EPYC, Intel Xeon).", "HSE06 single point, 4 runs (164 atoms): 377 to 1,376 s each on 16 vCPUs (AMD EPYC, Intel Xeon)."]}